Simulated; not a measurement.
{"material": "amorphous Nb₀.₉Zr₀.₁O₂.₄₅ on 4H-SiC", "family": "amorphous insulators on GaN and silicon carbide", "design": {"channel": "4H-SiC", "host": "Nb", "guest": "Zr", "share": 0.1, "nitrogen": 0}, "what": "one periodic stack of amorphous Nb₀.₉Zr₀.₁O₂.₄₅ and 4H-SiC(0001), with two interfaces", "formula": "Nb24Zr3C120H24O78Si120", "method": "Quenched from the melt with the learned potential PET-MAD, and partly relaxed in r²SCAN with the channel's inner planes held. The barriers use this stack's line-up, HSE06 edges for the channel, and dielectric-dependent PBE0 edges for the vibrating glass. The channel is two mirrored halves, whose backs are capped with hydrogen and face each other across a gap.", "check_against_measurements": {"summary": "Barriers for holes were compared with 18 photoemission values from three groups, mostly of simple oxides on GaN. A change of insulator within one group's values was 0.63 eV off, against 1.03 eV for predicting no change, but among the metal oxides alone it was hardly better than predicting no change. Barriers for electrons failed the same check (1.6 eV off, no better than no change), and oxynitrides, the interface's own dipole and the other properties are unchecked.", "properties": {"barrier for holes": {"bar": "missed, with an error in a change of 0.63 eV, where 0.5 was allowed and predicting no change gives 1.03", "least_change_taken_as_resolved": "0.65 eV"}}, "failed": {"barrier for electrons": "an error in a change of 1.63 eV, against a bar of 0.50 and 1.60 for predicting no change"}}, "known_limit": "Against 12 measured cases on GaN and SiC, ten of this method's conduction edges were within about 0.8 eV, as often high as low. MgO's was about 3 eV too low, and that of an oxide of Al and Ti 1.5 eV too high. So a change in the barrier for electrons between insulators was no better than predicting none.", "caveats": ["By our own rule, a cell is partly crystallised if its cations' strongest Bragg peak is over half a perfect crystal's. Glassy ones have 0.15 to 0.4 of it, and some lie between.", "The hybrid's gaps of these glasses can miss those of real films by about 2 eV either way. Silica's is 9.9 eV against a measured 8.9 (Afanas'ev and Stesmans, 2000), and MgO's barriers on GaN are 2.3 eV for holes and 0.1 for electrons, against a measured 1.2 and 2.8 (Supardan and colleagues, 2019)."], "quench_ps": 13.8, "partly_crystallised": false, "strongest_bragg_peak_of_the_cations": 0.33, "barriers_ev": {"electrons": 0.077, "holes": 2.169}, "r2scan_gap_at_one_k_point_ev": 2.061, "largest_force_left_ev_angstrom": 0.356, "structure_from_learned_potential": {"lattice_angstrom": [[9.228, 5.328, 0.0], [-9.228, 5.328, 0.0], [0.0, 0.0, 51.968]], "sites_fractional": [["Si", 0.002, 0.5031, 0.5272], ["Si", 0.1694, 0.8356, 0.5283], ["Si", 0.0019, 0.0022, 0.5259], ["Si", 0.1653, 0.3359, 0.527], ["Si", 0.3313, 0.6686, 0.5274], ["Si", 0.3369, 0.17, 0.528], ["Si", 0.4993, 0.5038, 0.5265], ["Si", 0.6662, 0.8393, 0.5262], ["Si", 0.5001, 0.0028, 0.528], ["Si", 0.6651, 0.337, 0.5282], ["Si", 0.8353, 0.6715, 0.5298], ["Si", 0.8346, 0.1707, 0.5261], ["C", 0.1665, 0.6698, 0.5151], ["C", 0.3334, 0.0022, 0.5156], ["C", 0.1694, 0.1696, 0.5158], ["C", 0.3319, 0.5028, 0.5152], ["C", 0.498, 0.8352, 0.5153], ["C", 0.4995, 0.3359, 0.5148], ["C", 0.6692, 0.6715, 0.5159], ["C", 0.8354, 0.0039, 0.5143], ["C", 0.6665, 0.1695, 0.5158], ["C", 0.8341, 0.504, 0.5165], ["C", 0.0021, 0.8347, 0.516], ["C", 0.9998, 0.3365, 0.5145], ["Si", 0.1665, 0.6674, 0.4789], ["Si", 0.3331, 0.0002, 0.4792], ["Si", 0.1676, 0.1673, 0.479], ["Si", 0.3328, 0.5005, 0.4789], ["Si", 0.4992, 0.8335, 0.479], ["Si", 0.4997, 0.3333, 0.4789], ["Si", 0.6676, 0.6674, 0.4793], ["Si", 0.8337, 0.0007, 0.4784], ["Si", 0.6663, 0.1672, 0.4792], ["Si", 0.8333, 0.5009, 0.4796], ["Si", 0.0003, 0.8329, 0.4793], ["Si", 0.9999, 0.334, 0.4786], ["C", 0.1667, 0.5, 0.4669], ["C", 0.3333, 0.8333, 0.4669], ["C", 0.1667, 1.0, 0.4669], ["C", 0.3333, 0.3333, 0.4669], ["C", 0.5, 0.6667, 0.4669], ["C", 0.5, 0.1667, 0.4669], ["C", 0.6667, 0.5, 0.4669], ["C", 0.8333, 0.8333, 0.4669], ["C", 0.6667, 1.0, 0.4669], ["C", 0.8333, 0.3333, 0.4669], ["C", 0.0, 0.6667, 0.4669], ["C", 0.0, 0.1667, 0.4669], ["Si", 0.1667, 0.5, 0.4304], ["Si", 0.3333, 0.8333, 0.4304], ["Si", 0.1667, 1.0, 0.4304], ["Si", 0.3333, 0.3333, 0.4304], ["Si", 0.5, 0.6667, 0.4304], ["Si", 0.5, 0.1667, 0.4304], ["Si", 0.6667, 0.5, 0.4304], ["Si", 0.8333, 0.8333, 0.4304], ["Si", 0.6667, 1.0, 0.4304], ["Si", 0.8333, 0.3333, 0.4304], ["Si", 0.0, 0.6667, 0.4304], ["Si", 0.0, 0.1667, 0.4304], ["C", 0.1667, 0.6667, 0.4183], ["C", 0.3333, 0.0, 0.4183], ["C", 0.1667, 0.1667, 0.4183], ["C", 0.3333, 0.5, 0.4183], ["C", 0.5, 0.8333, 0.4183], ["C", 0.5, 0.3333, 0.4183], ["C", 0.6667, 0.6667, 0.4183], ["C", 0.8333, 0.0, 0.4183], ["C", 0.6667, 0.1667, 0.4183], ["C", 0.8333, 0.5, 0.4183], ["C", 0.0, 0.8333, 0.4183], ["C", 0.0, 0.3333, 0.4183], ["Si", 0.1667, 0.6667, 0.382], ["Si", 0.3333, 0.0, 0.382], ["Si", 0.1667, 0.1667, 0.382], ["Si", 0.3333, 0.5, 0.382], ["Si", 0.5, 0.8333, 0.382], ["Si", 0.5, 0.3333, 0.382], ["Si", 0.6667, 0.6667, 0.382], ["Si", 0.8333, 0.0, 0.382], ["Si", 0.6667, 0.1667, 0.382], ["Si", 0.8333, 0.5, 0.382], ["Si", 0.0, 0.8333, 0.382], ["Si", 0.0, 0.3333, 0.382], ["C", 1.0, 0.5, 0.37], ["C", 0.1667, 0.8333, 0.37], ["C", 0.0, 0.0, 0.37], ["C", 0.1667, 0.3333, 0.37], ["C", 0.3333, 0.6667, 0.37], ["C", 0.3333, 0.1667, 0.37], ["C", 0.5, 0.5, 0.37], ["C", 0.6667, 0.8333, 0.37], ["C", 0.5, 1.0, 0.37], ["C", 0.6667, 0.3333, 0.37], ["C", 0.8333, 0.6667, 0.37], ["C", 0.8333, 0.1667, 0.37], ["Si", 1.0, 0.5, 0.3335], ["Si", 0.1667, 0.8333, 0.3335], ["Si", 0.0, 0.0, 0.3335], ["Si", 0.1667, 0.3333, 0.3335], ["Si", 0.3333, 0.6667, 0.3335], ["Si", 0.3333, 0.1667, 0.3335], ["Si", 0.5, 0.5, 0.3335], ["Si", 0.6667, 0.8333, 0.3335], ["Si", 0.5, 1.0, 0.3335], ["Si", 0.6667, 0.3333, 0.3335], ["Si", 0.8333, 0.6667, 0.3335], ["Si", 0.8333, 0.1667, 0.3335], ["C", 0.1667, 0.6667, 0.3214], ["C", 0.3333, 0.0, 0.3214], ["C", 0.1667, 0.1667, 0.3214], ["C", 0.3333, 0.5, 0.3214], ["C", 0.5, 0.8333, 0.3214], ["C", 0.5, 0.3333, 0.3214], ["C", 0.6667, 0.6667, 0.3214], ["C", 0.8333, 0.0, 0.3214], ["C", 0.6667, 0.1667, 0.3214], ["C", 0.8333, 0.5, 0.3214], ["C", 0.0, 0.8333, 0.3214], ["C", 0.0, 0.3333, 0.3214], ["H", 0.1667, 0.6667, 0.3008], ["H", 0.3333, 0.0, 0.3008], ["H", 0.1667, 0.1667, 0.3008], ["H", 0.3333, 0.5, 0.3008], ["H", 0.5, 0.8333, 0.3008], ["H", 0.5, 0.3333, 0.3008], ["H", 0.6667, 0.6667, 0.3008], ["H", 0.8333, 0.0, 0.3008], ["H", 0.6667, 0.1667, 0.3008], ["H", 0.8333, 0.5, 0.3008], ["H", 0.0, 0.8333, 0.3008], ["H", 0.0, 0.3333, 0.3008], ["Si", 0.9943, 0.5005, 0.9987], ["Si", 0.1667, 0.8353, 0.0004], ["Si", 0.0046, 0.007, 0.9994], ["Si", 0.1665, 0.336, 0.9999], ["Si", 0.3329, 0.6717, 0.9999], ["Si", 0.3319, 0.169, 1.0], ["Si", 0.5012, 0.5032, 0.0006], ["Si", 0.6682, 0.8368, 0.0009], ["Si", 0.501, 0.0003, 0.0001], ["Si", 0.6638, 0.3391, 0.9992], ["Si", 0.8363, 0.6708, 0.0004], ["Si", 0.8304, 0.169, 0.999], ["C", 0.1629, 0.6662, 0.0119], ["C", 0.334, 0.0021, 0.0117], ["C", 0.1677, 0.1711, 0.0127], ["C", 0.3328, 0.5034, 0.0114], ["C", 0.5006, 0.8347, 0.0129], ["C", 0.4982, 0.3348, 0.0123], ["C", 0.6685, 0.6698, 0.0121], ["C", 0.836, 0.0051, 0.0116], ["C", 0.6656, 0.1711, 0.0114], ["C", 0.8312, 0.5016, 0.0123], ["C", 0.002, 0.839, 0.012], ["C", 0.9985, 0.3355, 0.0109], ["Si", 0.1656, 0.6662, 0.0482], ["Si", 0.3335, 0.0004, 0.0482], ["Si", 0.1668, 0.1674, 0.0485], ["Si", 0.3331, 0.5005, 0.0482], ["Si", 0.5, 0.8335, 0.0487], ["Si", 0.4998, 0.3333, 0.0484], ["Si", 0.6671, 0.6671, 0.0485], ["Si", 0.8342, 0.0014, 0.0482], ["Si", 0.6666, 0.1676, 0.048], ["Si", 0.833, 0.5, 0.0483], ["Si", 0.0005, 0.8346, 0.0484], ["Si", 0.9995, 0.3336, 0.0479], ["C", 0.1667, 0.5, 0.0605], ["C", 0.3333, 0.8333, 0.0605], ["C", 0.1667, 1.0, 0.0605], ["C", 0.3333, 0.3333, 0.0605], ["C", 0.5, 0.6667, 0.0605], ["C", 0.5, 0.1667, 0.0605], ["C", 0.6667, 0.5, 0.0605], ["C", 0.8333, 0.8333, 0.0605], ["C", 0.6667, 1.0, 0.0605], ["C", 0.8333, 0.3333, 0.0605], ["C", 0.0, 0.6667, 0.0605], ["C", 0.0, 0.1667, 0.0605], ["Si", 0.1667, 0.5, 0.0969], ["Si", 0.3333, 0.8333, 0.0969], ["Si", 0.1667, 1.0, 0.0969], ["Si", 0.3333, 0.3333, 0.0969], ["Si", 0.5, 0.6667, 0.0969], ["Si", 0.5, 0.1667, 0.0969], ["Si", 0.6667, 0.5, 0.0969], ["Si", 0.8333, 0.8333, 0.0969], ["Si", 0.6667, 1.0, 0.0969], ["Si", 0.8333, 0.3333, 0.0969], ["Si", 0.0, 0.6667, 0.0969], ["Si", 0.0, 0.1667, 0.0969], ["C", 0.1667, 0.6667, 0.109], ["C", 0.3333, 0.0, 0.109], ["C", 0.1667, 0.1667, 0.109], ["C", 0.3333, 0.5, 0.109], ["C", 0.5, 0.8333, 0.109], ["C", 0.5, 0.3333, 0.109], ["C", 0.6667, 0.6667, 0.109], ["C", 0.8333, 0.0, 0.109], ["C", 0.6667, 0.1667, 0.109], ["C", 0.8333, 0.5, 0.109], ["C", 0.0, 0.8333, 0.109], ["C", 0.0, 0.3333, 0.109], ["Si", 0.1667, 0.6667, 0.1454], ["Si", 0.3333, 0.0, 0.1454], ["Si", 0.1667, 0.1667, 0.1454], ["Si", 0.3333, 0.5, 0.1454], ["Si", 0.5, 0.8333, 0.1454], ["Si", 0.5, 0.3333, 0.1454], ["Si", 0.6667, 0.6667, 0.1454], ["Si", 0.8333, 0.0, 0.1454], ["Si", 0.6667, 0.1667, 0.1454], ["Si", 0.8333, 0.5, 0.1454], ["Si", 0.0, 0.8333, 0.1454], ["Si", 0.0, 0.3333, 0.1454], ["C", 1.0, 0.5, 0.1574], ["C", 0.1667, 0.8333, 0.1574], ["C", 0.0, 0.0, 0.1574], ["C", 0.1667, 0.3333, 0.1574], ["C", 0.3333, 0.6667, 0.1574], ["C", 0.3333, 0.1667, 0.1574], ["C", 0.5, 0.5, 0.1574], ["C", 0.6667, 0.8333, 0.1574], ["C", 0.5, 1.0, 0.1574], ["C", 0.6667, 0.3333, 0.1574], ["C", 0.8333, 0.6667, 0.1574], ["C", 0.8333, 0.1667, 0.1574], ["Si", 1.0, 0.5, 0.1938], ["Si", 0.1667, 0.8333, 0.1938], ["Si", 0.0, 0.0, 0.1938], ["Si", 0.1667, 0.3333, 0.1938], ["Si", 0.3333, 0.6667, 0.1938], ["Si", 0.3333, 0.1667, 0.1938], ["Si", 0.5, 0.5, 0.1938], ["Si", 0.6667, 0.8333, 0.1938], ["Si", 0.5, 1.0, 0.1938], ["Si", 0.6667, 0.3333, 0.1938], ["Si", 0.8333, 0.6667, 0.1938], ["Si", 0.8333, 0.1667, 0.1938], ["C", 0.1667, 0.6667, 0.2059], ["C", 0.3333, 0.0, 0.2059], ["C", 0.1667, 0.1667, 0.2059], ["C", 0.3333, 0.5, 0.2059], ["C", 0.5, 0.8333, 0.2059], ["C", 0.5, 0.3333, 0.2059], ["C", 0.6667, 0.6667, 0.2059], ["C", 0.8333, 0.0, 0.2059], ["C", 0.6667, 0.1667, 0.2059], ["C", 0.8333, 0.5, 0.2059], ["C", 0.0, 0.8333, 0.2059], ["C", 0.0, 0.3333, 0.2059], ["H", 0.1667, 0.6667, 0.2265], ["H", 0.3333, 0.0, 0.2265], ["H", 0.1667, 0.1667, 0.2265], ["H", 0.3333, 0.5, 0.2265], ["H", 0.5, 0.8333, 0.2265], ["H", 0.5, 0.3333, 0.2265], ["H", 0.6667, 0.6667, 0.2265], ["H", 0.8333, 0.0, 0.2265], ["H", 0.6667, 0.1667, 0.2265], ["H", 0.8333, 0.5, 0.2265], ["H", 0.0, 0.8333, 0.2265], ["H", 0.0, 0.3333, 0.2265], ["O", 0.1431, 0.1921, 0.6459], ["O", 0.48, 0.2404, 0.8752], ["Nb", 0.1144, 0.0, 0.6382], ["Nb", 0.8091, 0.6693, 0.8951], ["O", 0.6934, 0.5372, 0.8684], ["Nb", 0.7291, 0.0972, 0.849], ["O", 0.1642, 0.3268, 0.9677], ["O", 0.5049, 0.8419, 0.927], ["O", 0.7016, 0.4365, 0.8157], ["O", 0.2295, 0.9845, 0.663], ["O", 0.3942, 0.9715, 0.7814], ["O", 0.7672, 0.2554, 0.6423], ["O", 0.9646, 0.8032, 0.9216], ["O", 0.6509, 0.3422, 0.559], ["Zr", 0.8485, 0.6943, 0.6005], ["O", 0.66, 0.3524, 0.9675], ["O", 0.6761, 0.8698, 0.5573], ["O", 0.9461, 0.8296, 0.6354], ["O", 0.5043, 0.1936, 0.6097], ["O", 0.6661, 0.5229, 0.6047], ["O", 0.3138, 0.8265, 0.6034], ["Nb", 0.6833, 0.979, 0.9429], ["O", 0.4715, 0.3543, 0.6526], ["Nb", 0.6276, 0.3623, 0.8501], ["Nb", 0.9978, 0.6914, 0.9437], ["O", 0.9576, 0.1547, 0.6003], ["O", 0.7669, 0.4825, 0.6467], ["O", 0.7542, 0.3091, 0.8587], ["Nb", 0.5954, 0.2663, 0.6433], ["O", 0.5957, 0.0478, 0.8791], ["Nb", 0.5046, 0.1205, 0.8999], ["O", 0.3223, 0.1719, 0.9684], ["O", 0.4948, 0.5031, 0.5575], ["O", 0.8144, 0.1664, 0.9672], ["O", 0.8455, 0.6861, 0.5613], ["Nb", 0.9119, 0.4571, 0.6334], ["Nb", 0.823, 0.3345, 0.9388], ["O", 0.7884, 0.8515, 0.6016], ["O", 0.6793, 0.8529, 0.9697], ["O", 0.3603, 0.3267, 0.9284], ["O", 0.3479, 0.1693, 0.5601], ["O", 0.8125, 0.9843, 0.92], ["Nb", 0.4494, 0.1042, 0.7526], ["Nb", 0.2488, 0.624, 0.6755], ["O", 0.8959, 0.1866, 0.8775], ["O", 0.9324, 0.4562, 0.7829], ["Nb", 0.928, 0.0441, 0.8878], ["O", 0.4188, 0.015, 0.7188], ["Nb", 0.7643, 0.3345, 0.7936], ["O", 0.3158, 0.6703, 0.5589], ["O", 0.3759, 0.0124, 0.9272], ["O", 0.673, 0.1368, 0.9265], ["Nb", 0.1857, 0.6689, 0.5846], ["Nb", 0.343, 0.8331, 0.9436], ["Nb", 0.401, 0.0003, 0.8173], ["O", 0.0042, 0.6347, 0.6076], ["Zr", 0.3616, 0.0181, 0.5852], ["O", 0.7996, 0.8234, 0.8848], ["Nb", 0.0067, 0.3298, 0.583], ["O", 0.3284, 0.5404, 0.6498], ["O", 0.8583, 0.6796, 0.9694], ["O", 0.5306, 0.9577, 0.8319], ["O", 0.3453, 0.183, 0.7545], ["O", 0.2072, 0.8923, 0.8298], ["O", 0.5109, 0.5028, 0.9695], ["O", 0.1871, 0.7602, 0.6908], ["O", 0.1718, 0.7101, 0.9266], ["O", 0.1462, 0.3308, 0.558], ["O", 0.3313, 0.6896, 0.9689], ["Nb", 0.1414, 0.8969, 0.8639], ["O", 0.5099, 0.1289, 0.6676], ["O", 0.5019, 0.9839, 0.969], ["O", 0.1943, 0.0149, 0.6068], ["O", 0.0295, 0.0311, 0.968], ["O", 0.9917, 0.719, 0.8747], ["O", 0.9926, 0.9973, 0.558], ["O", 0.6392, 0.2438, 0.7634], ["O", 0.3486, 0.367, 0.6051], ["O", 0.1564, 0.4965, 0.6012], ["O", 0.8685, 0.5275, 0.9233], ["O", 0.0756, 0.0281, 0.8675], ["Nb", 0.3198, 0.3704, 0.6392], ["Zr", 0.5169, 0.377, 0.5821], ["O", 0.1817, 0.8336, 0.5605], ["O", 0.3077, 0.9606, 0.881], ["O", 0.4744, 0.1889, 0.8251], ["O", 0.9727, 0.4952, 0.9672], ["Nb", 0.3526, 0.9382, 0.6852], ["Nb", 0.1766, 0.1897, 0.9466], ["Nb", 0.8438, 0.9909, 0.5777], ["O", 0.9646, 0.3324, 0.9244], ["O", 0.6136, 0.3136, 0.9188], ["O", 0.6499, 0.5883, 0.9204], ["O", 0.0834, 0.1321, 0.9149], ["Nb", 0.5498, 0.4197, 0.9398], ["O", 0.0196, 0.5043, 0.5587], ["O", 0.0591, 0.5106, 0.6572], ["O", 0.4923, 0.0058, 0.5592], ["O", 0.4274, 0.8289, 0.6722], ["O", 0.7764, 0.1939, 0.8156], ["O", 0.8457, 0.1712, 0.558], ["O", 0.8686, 0.3571, 0.5999], ["O", 0.8037, 0.9816, 0.8492], ["O", 0.1676, 0.8283, 0.9686], ["O", 0.2549, 0.5374, 0.7023]]}, "structure_after_r2scan": {"lattice_angstrom": [[9.228, 5.328, 0.0], [-9.228, 5.328, 0.0], [0.0, 0.0, 51.968]], "sites_fractional": [["Si", 0.0024, 0.5002, 0.5271], ["Si", 0.1688, 0.8321, 0.528], ["Si", 0.0014, 0.9995, 0.5259], ["Si", 0.1663, 0.3335, 0.5266], ["Si", 0.3322, 0.6661, 0.527], ["Si", 0.3365, 0.1671, 0.528], ["Si", 0.4993, 0.5008, 0.5268], ["Si", 0.6671, 0.8368, 0.5265], ["Si", 0.5005, 0.0001, 0.5278], ["Si", 0.6655, 0.3345, 0.5282], ["Si", 0.8354, 0.6684, 0.5293], ["Si", 0.8349, 0.1677, 0.5262], ["C", 0.1669, 0.6672, 0.515], ["C", 0.3334, 0.9998, 0.5156], ["C", 0.1692, 0.1669, 0.5157], ["C", 0.333, 0.5006, 0.5151], ["C", 0.4992, 0.8333, 0.5154], ["C", 0.4997, 0.3337, 0.515], ["C", 0.6686, 0.6686, 0.5161], ["C", 0.8353, 0.0013, 0.5143], ["C", 0.6672, 0.1675, 0.5159], ["C", 0.8344, 0.5012, 0.5165], ["C", 0.002, 0.8326, 0.5159], ["C", 0.0002, 0.3339, 0.5145], ["Si", 0.1666, 0.6669, 0.4788], ["Si", 0.3331, 0.9998, 0.4792], ["Si", 0.1676, 0.1667, 0.479], ["Si", 0.3331, 0.5001, 0.4789], ["Si", 0.4995, 0.8331, 0.479], ["Si", 0.4997, 0.333, 0.479], ["Si", 0.6674, 0.6669, 0.4793], ["Si", 0.8336, 0.0002, 0.4784], ["Si", 0.6665, 0.1669, 0.4792], ["Si", 0.8333, 0.5003, 0.4795], ["Si", 0.0003, 0.8326, 0.4792], ["Si", 0.9998, 0.3335, 0.4786], ["C", 0.1667, 0.5, 0.4669], ["C", 0.3333, 0.8333, 0.4669], ["C", 0.1667, 1.0, 0.4669], ["C", 0.3333, 0.3333, 0.4669], ["C", 0.5, 0.6667, 0.4669], ["C", 0.5, 0.1667, 0.4669], ["C", 0.6667, 0.5, 0.4669], ["C", 0.8333, 0.8333, 0.4669], ["C", 0.6667, 1.0, 0.4669], ["C", 0.8333, 0.3333, 0.4669], ["C", 0.0, 0.6667, 0.4669], ["C", 0.0, 0.1667, 0.4669], ["Si", 0.1667, 0.5, 0.4304], ["Si", 0.3333, 0.8333, 0.4304], ["Si", 0.1667, 1.0, 0.4304], ["Si", 0.3333, 0.3333, 0.4304], ["Si", 0.5, 0.6667, 0.4304], ["Si", 0.5, 0.1667, 0.4304], ["Si", 0.6667, 0.5, 0.4304], ["Si", 0.8333, 0.8333, 0.4304], ["Si", 0.6667, 1.0, 0.4304], ["Si", 0.8333, 0.3333, 0.4304], ["Si", 0.0, 0.6667, 0.4304], ["Si", 0.0, 0.1667, 0.4304], ["C", 0.1667, 0.6667, 0.4183], ["C", 0.3333, 0.0, 0.4183], ["C", 0.1667, 0.1667, 0.4183], ["C", 0.3333, 0.5, 0.4183], ["C", 0.5, 0.8333, 0.4183], ["C", 0.5, 0.3333, 0.4183], ["C", 0.6667, 0.6667, 0.4183], ["C", 0.8333, 0.0, 0.4183], ["C", 0.6667, 0.1667, 0.4183], ["C", 0.8333, 0.5, 0.4183], ["C", 0.0, 0.8333, 0.4183], ["C", 0.0, 0.3333, 0.4183], ["Si", 0.1667, 0.6667, 0.382], ["Si", 0.3333, 0.0, 0.382], ["Si", 0.1667, 0.1667, 0.382], ["Si", 0.3333, 0.5, 0.382], ["Si", 0.5, 0.8333, 0.382], ["Si", 0.5, 0.3333, 0.382], ["Si", 0.6667, 0.6667, 0.382], ["Si", 0.8333, 0.0, 0.382], ["Si", 0.6667, 0.1667, 0.382], ["Si", 0.8333, 0.5, 0.382], ["Si", 0.0, 0.8333, 0.382], ["Si", 0.0, 0.3333, 0.382], ["C", 1.0, 0.5, 0.37], ["C", 0.1667, 0.8333, 0.37], ["C", 0.0, 0.0, 0.37], ["C", 0.1667, 0.3333, 0.37], ["C", 0.3333, 0.6667, 0.37], ["C", 0.3333, 0.1667, 0.37], ["C", 0.5, 0.5, 0.37], ["C", 0.6667, 0.8333, 0.37], ["C", 0.5, 1.0, 0.37], ["C", 0.6667, 0.3333, 0.37], ["C", 0.8333, 0.6667, 0.37], ["C", 0.8333, 0.1667, 0.37], ["Si", 1.0, 0.5, 0.3335], ["Si", 0.1667, 0.8333, 0.3335], ["Si", 0.0, 0.0, 0.3335], ["Si", 0.1667, 0.3333, 0.3335], ["Si", 0.3333, 0.6667, 0.3335], ["Si", 0.3333, 0.1667, 0.3335], ["Si", 0.5, 0.5, 0.3335], ["Si", 0.6667, 0.8333, 0.3335], ["Si", 0.5, 1.0, 0.3335], ["Si", 0.6667, 0.3333, 0.3335], ["Si", 0.8333, 0.6667, 0.3335], ["Si", 0.8333, 0.1667, 0.3335], ["C", 0.1667, 0.6667, 0.3214], ["C", 0.3333, 0.0, 0.3214], ["C", 0.1667, 0.1667, 0.3214], ["C", 0.3333, 0.5, 0.3214], ["C", 0.5, 0.8333, 0.3214], ["C", 0.5, 0.3333, 0.3214], ["C", 0.6667, 0.6667, 0.3214], ["C", 0.8333, 0.0, 0.3214], ["C", 0.6667, 0.1667, 0.3214], ["C", 0.8333, 0.5, 0.3214], ["C", 0.0, 0.8333, 0.3214], ["C", 0.0, 0.3333, 0.3214], ["H", 0.1667, 0.6667, 0.3008], ["H", 0.3333, 0.0, 0.3008], ["H", 0.1667, 0.1667, 0.3008], ["H", 0.3333, 0.5, 0.3008], ["H", 0.5, 0.8333, 0.3008], ["H", 0.5, 0.3333, 0.3008], ["H", 0.6667, 0.6667, 0.3008], ["H", 0.8333, 0.0, 0.3008], ["H", 0.6667, 0.1667, 0.3008], ["H", 0.8333, 0.5, 0.3008], ["H", 0.0, 0.8333, 0.3008], ["H", 0.0, 0.3333, 0.3008], ["Si", 0.9933, 0.4964, 0.9983], ["Si", 0.1661, 0.8317, 0.0004], ["Si", 0.0041, 0.003, 0.0001], ["Si", 0.1668, 0.3334, 0.0002], ["Si", 0.3325, 0.6673, 0.0004], ["Si", 0.333, 0.1655, 0.0009], ["Si", 0.5016, 0.4989, 0.0001], ["Si", 0.6668, 0.8317, 0.0019], ["Si", 0.5005, 0.9961, 0.0], ["Si", 0.6638, 0.3346, 0.9993], ["Si", 0.8358, 0.6677, 0.0005], ["Si", 0.8297, 0.1645, 0.9988], ["C", 0.1623, 0.6628, 0.0117], ["C", 0.3337, 0.9982, 0.0117], ["C", 0.168, 0.1684, 0.0129], ["C", 0.3338, 0.5003, 0.0113], ["C", 0.4997, 0.8314, 0.0131], ["C", 0.4989, 0.3319, 0.0124], ["C", 0.6678, 0.6654, 0.0122], ["C", 0.8353, 0.0016, 0.0117], ["C", 0.6655, 0.1671, 0.0112], ["C", 0.8311, 0.4987, 0.0121], ["C", 0.0017, 0.8354, 0.0121], ["C", 0.998, 0.3319, 0.0106], ["Si", 0.1651, 0.6654, 0.0481], ["Si", 0.3335, 0.9995, 0.0483], ["Si", 0.1668, 0.167, 0.0487], ["Si", 0.3334, 0.5, 0.0482], ["Si", 0.4997, 0.8329, 0.0488], ["Si", 0.5, 0.333, 0.0485], ["Si", 0.6668, 0.666, 0.0485], ["Si", 0.8342, 0.001, 0.0483], ["Si", 0.6664, 0.1668, 0.048], ["Si", 0.8329, 0.4995, 0.0482], ["Si", 0.0004, 0.8338, 0.0484], ["Si", 0.9992, 0.333, 0.0478], ["C", 0.1667, 0.5, 0.0605], ["C", 0.3333, 0.8333, 0.0605], ["C", 0.1667, 1.0, 0.0605], ["C", 0.3333, 0.3333, 0.0605], ["C", 0.5, 0.6667, 0.0605], ["C", 0.5, 0.1667, 0.0605], ["C", 0.6667, 0.5, 0.0605], ["C", 0.8333, 0.8333, 0.0605], ["C", 0.6667, 1.0, 0.0605], ["C", 0.8333, 0.3333, 0.0605], ["C", 0.0, 0.6667, 0.0605], ["C", 0.0, 0.1667, 0.0605], ["Si", 0.1667, 0.5, 0.0969], ["Si", 0.3333, 0.8333, 0.0969], ["Si", 0.1667, 1.0, 0.0969], ["Si", 0.3333, 0.3333, 0.0969], ["Si", 0.5, 0.6667, 0.0969], ["Si", 0.5, 0.1667, 0.0969], ["Si", 0.6667, 0.5, 0.0969], ["Si", 0.8333, 0.8333, 0.0969], ["Si", 0.6667, 1.0, 0.0969], ["Si", 0.8333, 0.3333, 0.0969], ["Si", 0.0, 0.6667, 0.0969], ["Si", 0.0, 0.1667, 0.0969], ["C", 0.1667, 0.6667, 0.109], ["C", 0.3333, 0.0, 0.109], ["C", 0.1667, 0.1667, 0.109], ["C", 0.3333, 0.5, 0.109], ["C", 0.5, 0.8333, 0.109], ["C", 0.5, 0.3333, 0.109], ["C", 0.6667, 0.6667, 0.109], ["C", 0.8333, 0.0, 0.109], ["C", 0.6667, 0.1667, 0.109], ["C", 0.8333, 0.5, 0.109], ["C", 0.0, 0.8333, 0.109], ["C", 0.0, 0.3333, 0.109], ["Si", 0.1667, 0.6667, 0.1454], ["Si", 0.3333, 0.0, 0.1454], ["Si", 0.1667, 0.1667, 0.1454], ["Si", 0.3333, 0.5, 0.1454], ["Si", 0.5, 0.8333, 0.1454], ["Si", 0.5, 0.3333, 0.1454], ["Si", 0.6667, 0.6667, 0.1454], ["Si", 0.8333, 0.0, 0.1454], ["Si", 0.6667, 0.1667, 0.1454], ["Si", 0.8333, 0.5, 0.1454], ["Si", 0.0, 0.8333, 0.1454], ["Si", 0.0, 0.3333, 0.1454], ["C", 1.0, 0.5, 0.1574], ["C", 0.1667, 0.8333, 0.1574], ["C", 0.0, 0.0, 0.1574], ["C", 0.1667, 0.3333, 0.1574], ["C", 0.3333, 0.6667, 0.1574], ["C", 0.3333, 0.1667, 0.1574], ["C", 0.5, 0.5, 0.1574], ["C", 0.6667, 0.8333, 0.1574], ["C", 0.5, 1.0, 0.1574], ["C", 0.6667, 0.3333, 0.1574], ["C", 0.8333, 0.6667, 0.1574], ["C", 0.8333, 0.1667, 0.1574], ["Si", 1.0, 0.5, 0.1938], ["Si", 0.1667, 0.8333, 0.1938], ["Si", 0.0, 0.0, 0.1938], ["Si", 0.1667, 0.3333, 0.1938], ["Si", 0.3333, 0.6667, 0.1938], ["Si", 0.3333, 0.1667, 0.1938], ["Si", 0.5, 0.5, 0.1938], ["Si", 0.6667, 0.8333, 0.1938], ["Si", 0.5, 1.0, 0.1938], ["Si", 0.6667, 0.3333, 0.1938], ["Si", 0.8333, 0.6667, 0.1938], ["Si", 0.8333, 0.1667, 0.1938], ["C", 0.1667, 0.6667, 0.2059], ["C", 0.3333, 0.0, 0.2059], ["C", 0.1667, 0.1667, 0.2059], ["C", 0.3333, 0.5, 0.2059], ["C", 0.5, 0.8333, 0.2059], ["C", 0.5, 0.3333, 0.2059], ["C", 0.6667, 0.6667, 0.2059], ["C", 0.8333, 0.0, 0.2059], ["C", 0.6667, 0.1667, 0.2059], ["C", 0.8333, 0.5, 0.2059], ["C", 0.0, 0.8333, 0.2059], ["C", 0.0, 0.3333, 0.2059], ["H", 0.1667, 0.6667, 0.2265], ["H", 0.3333, 0.0, 0.2265], ["H", 0.1667, 0.1667, 0.2265], ["H", 0.3333, 0.5, 0.2265], ["H", 0.5, 0.8333, 0.2265], ["H", 0.5, 0.3333, 0.2265], ["H", 0.6667, 0.6667, 0.2265], ["H", 0.8333, 0.0, 0.2265], ["H", 0.6667, 0.1667, 0.2265], ["H", 0.8333, 0.5, 0.2265], ["H", 0.0, 0.8333, 0.2265], ["H", 0.0, 0.3333, 0.2265], ["O", 0.1448, 0.149, 0.6487], ["O", 0.4636, 0.1891, 0.8755], ["Nb", 0.115, 0.9595, 0.6393], ["Nb", 0.7971, 0.617, 0.8932], ["O", 0.6769, 0.4919, 0.8672], ["Nb", 0.7153, 0.0305, 0.8486], ["O", 0.1678, 0.3245, 0.968], ["O", 0.4997, 0.8267, 0.9275], ["O", 0.7034, 0.3575, 0.8157], ["O", 0.2389, 0.9341, 0.6608], ["O", 0.3614, 0.9888, 0.7788], ["O", 0.7727, 0.232, 0.6405], ["O", 0.9702, 0.7992, 0.9201], ["O", 0.6506, 0.3371, 0.5592], ["Zr", 0.8513, 0.6867, 0.5997], ["O", 0.6593, 0.3418, 0.9674], ["O", 0.6802, 0.8642, 0.5577], ["O", 0.9401, 0.7974, 0.6372], ["O", 0.5044, 0.1739, 0.6096], ["O", 0.6687, 0.5162, 0.6048], ["O", 0.3167, 0.8188, 0.6026], ["Nb", 0.6783, 0.9597, 0.9437], ["O", 0.4698, 0.3105, 0.655], ["Nb", 0.6113, 0.312, 0.8494], ["Nb", 0.9945, 0.6881, 0.9436], ["O", 0.9672, 0.1532, 0.6003], ["O", 0.7576, 0.4498, 0.6468], ["O", 0.7292, 0.2562, 0.8618], ["Nb", 0.5962, 0.2297, 0.6432], ["O", 0.5821, 0.9908, 0.8787], ["Nb", 0.511, 0.0867, 0.8991], ["O", 0.3274, 0.1668, 0.9692], ["O", 0.4923, 0.4953, 0.558], ["O", 0.8128, 0.1569, 0.9666], ["O", 0.8457, 0.6789, 0.5608], ["Nb", 0.9091, 0.4415, 0.6323], ["Nb", 0.8181, 0.3204, 0.938], ["O", 0.8023, 0.8506, 0.6024], ["O", 0.6731, 0.8391, 0.9707], ["O", 0.3598, 0.3084, 0.928], ["O", 0.3471, 0.1641, 0.5602], ["O", 0.8048, 0.9405, 0.9232], ["Nb", 0.4845, 0.09, 0.7499], ["Nb", 0.2312, 0.5774, 0.678], ["O", 0.8847, 0.0889, 0.8742], ["O", 0.9554, 0.4067, 0.7847], ["Nb", 0.9385, 0.9858, 0.8939], ["O", 0.4355, 0.9761, 0.7184], ["Nb", 0.792, 0.2724, 0.7955], ["O", 0.3176, 0.6652, 0.5587], ["O", 0.3792, 0.0012, 0.9266], ["O", 0.6823, 0.1182, 0.9243], ["Nb", 0.1865, 0.6619, 0.5839], ["Nb", 0.3381, 0.8195, 0.9442], ["Nb", 0.3762, 0.0034, 0.8151], ["O", 0.0036, 0.6236, 0.6075], ["Zr", 0.3586, 0.0083, 0.5845], ["O", 0.8004, 0.7828, 0.8833], ["Nb", 0.0125, 0.3242, 0.5824], ["O", 0.3179, 0.4904, 0.6544], ["O", 0.8575, 0.6768, 0.9692], ["O", 0.5297, 0.9901, 0.826], ["O", 0.4569, 0.231, 0.7438], ["O", 0.198, 0.8626, 0.8304], ["O", 0.5114, 0.4913, 0.9689], ["O", 0.1905, 0.7274, 0.6929], ["O", 0.1675, 0.6973, 0.9273], ["O", 0.1508, 0.3281, 0.5578], ["O", 0.3293, 0.6807, 0.9693], ["Nb", 0.1404, 0.8405, 0.8657], ["O", 0.5181, 0.0823, 0.6663], ["O", 0.5004, 0.9761, 0.9687], ["O", 0.18, 0.9834, 0.6064], ["O", 0.0312, 0.0253, 0.9687], ["O", 0.9796, 0.6616, 0.8757], ["O", 0.9922, 0.9937, 0.558], ["O", 0.6684, 0.1665, 0.7659], ["O", 0.3478, 0.3383, 0.6077], ["O", 0.1578, 0.4906, 0.6012], ["O", 0.8647, 0.5211, 0.9231], ["O", 0.0835, 0.9759, 0.8722], ["Nb", 0.3185, 0.3286, 0.6422], ["Zr", 0.517, 0.3704, 0.5823], ["O", 0.1796, 0.8259, 0.5603], ["O", 0.3045, 0.8987, 0.8823], ["O", 0.4266, 0.1838, 0.8261], ["O", 0.9701, 0.4877, 0.9667], ["Nb", 0.3626, 0.8971, 0.685], ["Nb", 0.1824, 0.1845, 0.9486], ["Nb", 0.8461, 0.9869, 0.5783], ["O", 0.9574, 0.328, 0.9211], ["O", 0.6197, 0.2954, 0.9186], ["O", 0.6452, 0.5637, 0.9197], ["O", 0.0852, 0.1188, 0.9174], ["Nb", 0.5476, 0.3991, 0.94], ["O", 0.0213, 0.5002, 0.5587], ["O", 0.0535, 0.4867, 0.6567], ["O", 0.4922, 0.9999, 0.559], ["O", 0.4233, 0.7745, 0.6734], ["O", 0.8231, 0.1581, 0.8196], ["O", 0.8488, 0.1671, 0.5581], ["O", 0.8683, 0.3476, 0.599], ["O", 0.7125, 0.8742, 0.8409], ["O", 0.1667, 0.8245, 0.9683], ["O", 0.2168, 0.4812, 0.7049]]}, "definitions": "The barrier for holes is the channel's valence edge less the insulator's, and that for electrons is the insulator's conduction edge less the channel's. By our own rule, the glass's valence edge passes over one filled level for every 20 anions, which in oxides usually puts it 0.2 to 0.7 eV under the highest, and with nitrogen can put it further. Its conduction edge passes over up to as many empty levels that are spread over fewer than ten atoms.", "run_times": ["r²SCAN and HSE06 on the channel's crystal (8 atoms): 8 s on 16 vCPUs (Intel Xeon).", "melt, quench and vibrations of the glass with PET-MAD, 6 runs (100 atoms): 1,898 to 2,114 s each on 4 vCPUs (AMD EPYC).", "r²SCAN relaxation of the glass in the DFT code, 6 runs (100 atoms): 199 to 458 s each on 16 vCPUs (AMD EPYC).", "levels of the glass in the DFT code, once with HSE06 and twice with dielectric-dependent PBE0, 6 runs (100 atoms): 321 to 491 s each on 16 vCPUs (AMD EPYC, Intel Xeon).", "melt and quench of the insulator on the channel with PET-MAD, 10 runs (273 atoms): 690 to 1,683 s each on 16 vCPUs (AMD EPYC, Intel Xeon).", "r²SCAN relaxation of the stack in the DFT code, 10 runs (369 atoms): 214 to 602 s each on 16 vCPUs (AMD EPYC, Intel Xeon)."]}